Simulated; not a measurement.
{"formula": "K2RuO2F4", "space_group": "C2/m", "property": "effective masses", "method": {"name": "r²SCAN without spin–orbit coupling or phonons, as the bare bands' conductivity masses, averaged over each edge's carriers at 300 K", "program": "The DFT code and BoltzTraP2 26.3.1"}, "notes": ["A carrier's mass is the harmonic mean over directions.", "The distance to the next band is the least at one k-point, among the states within 0.1 eV of the edge.", "Values are capped at 50 mₑ. A heavier mass is only rough, and the interpolation's noise can make it far too light.", "Coordinates of k are in the reciprocal axes of the conventional cell.", "The remaining notes are on the crystal's structure and ground state.", "The gap in r²SCAN is typically 20 to 30% too narrow, by our tests."], "caution": "Some of these results are doubtful; see the notes after them.", "values": {"electron_mass_mₑ": 12, "electron_masses_by_direction_mₑ": {"along b": 7.6, "at 15° from c": 17, "at 15° from the normal to the bc plane": 20}, "electron_density_of_states_mass_mₑ": 14, "effective_density_of_conduction_states_at_300_K_per_cm3": 1.4e+21, "conduction_bottom_at": "zone-boundary point k = (0.5, 0.5, −0.5)", "distance_to_the_next_conduction_band_eV": 0.05, "hole_mass_mₑ": 12, "hole_masses_by_direction_mₑ": {"along b": 4.3, "along c": 47, "normal to the bc plane": "over 50"}, "hole_density_of_states_mass_mₑ": 23, "effective_density_of_valence_states_at_300_K_per_cm3": 2.7e+21, "valence_top_at": "near k = (0.06, 0.49, −0.29)", "distance_to_the_next_valence_band_eV": 1.48}, "structure": {"cell": {"a": 9.631, "b": 5.915, "c": 4.608, "beta": 91.65}, "sites": [["K", "4i", 0.3404, 0, 0.7051], ["Ru", "2a", 0, 0, 0], ["O", "4i", 0.1347, 0, 0.2503], ["F", "8j", 0.0935, 0.2451, 0.7886]], "relaxed_in": "r²SCAN", "starting_structure": "a calculated one from the Alexandria database"}, "ground_state": {"method": "r²SCAN", "program": "dft", "energy_above_hull_meV_per_atom": 10, "magnetic_order": "none"}, "notes_on_the_results": {"notes": ["Holes, whose edge lies at a point near k = (0.06, 0.49, −0.29): 4.29 mₑ along b, 46.6 along c and 730 normal to the bc plane, with a harmonic mean of 11.7. Their density-of-states mass, with all bands and valleys, is 22.7 mₑ. At the edge's own wavevector, the next band lies 1.72 eV lower. Among the states within 0.1 eV of the edge, that vertical distance falls to about 1.48 eV.", "The gap of these bands, 1.45 eV, is well under HSE06's with spin–orbit coupling, 3.13, but HSE06 can overstate the gaps of such compounds, so either may be the nearer."], "on_the_method": {"known_error": "We have no test on bands as narrow as its electrons' and holes', whose masses depend strongly on the functional, and whose real carriers often hop as small polarons."}}, "run_times": {"this_property": ["r²SCAN single point with band energies, 2 runs (9 atoms, 72 k-points): 6 s (bands at 1 k-point) and 9 s (bands at 113 k-points) on 4 vCPUs (Intel Xeon).", "r²SCAN single point with band energies, 3 runs (9 atoms, 72 k-points): from 5 s (bands at 303 k-points) to 10 s (bands at 320 k-points) on 16 vCPUs (Intel Xeon), summing to 21 s.", "BoltzTraP2, band interpolation and Boltzmann transport (9 atoms, 3 bands, 376 irreducible k-points): 4 s on 4 vCPUs (Intel Xeon).", "Together these used 6.9 vCPU-minutes."]}}